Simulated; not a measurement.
{"formula": "BaPdTe", "space_group": "I4_1md", "property": "refractive index and optical absorption", "method": {"name": "r²SCAN+rVV10 by independent particles, moved to HSE06's gap, without excitons, local fields, phonons or spin–orbit coupling", "program": "dft", "known_error": "In our tests on 54 crystals with direct gaps over 1.2 eV, it missed the refractive index measured below the gap by 3% on average, while Abbe numbers were about a quarter too high, and absorption near the edge was often only half the measured."}, "notes": ["If p, d or f levels of Te form a band edge, spin–orbit coupling mixes them, which can shrink the spread between polarisations.", "The onsets share the error of HSE06's gap. In our tests on nine compounds of Pd, Pt or Ir without moments, none an oxide, fluoride or chloride, HSE06 missed the measured gap by 0.3 eV on average, either way.", "The remaining notes are on the crystal's structure and ground state.", "Without spin–orbit coupling, a narrow gap in r²SCAN+rVV10 of a compound of Sb, Te, Hg or Tl can be too wide as well as too narrow."], "caution": "Some of these results are doubtful; see the notes after them.", "values": {"refractive_index_at_long_wavelengths": 3.15, "electronic_permittivity": 9.95, "refractive_index_at_589_nm": 3.96, "refractive_index_at_589_nm_by_polarisation": {"across c": 3.55, "along c": 4.69}, "birefringence_at_long_wavelengths": 0.239, "birefringence_at_589_nm": 1.131, "abbe_number": null, "onset_of_direct_absorption_at_1_per_μm_eV": 1.21, "onset_above_band_gap_eV": 0.14, "onset_of_direct_absorption_at_10_per_μm_eV": 1.89, "direct_absorption_at_589_nm_per_μm": 10, "efficiency_of_an_ideal_solar_cell_0.5_μm_thick_by_direct_absorption_percent": 28.1}, "structure": {"cell": {"a": 4.625, "c": 16.292}, "sites": [["Ba", "4a", 0, 0, 0], ["Pd", "4a", 0, 0, 0.4178], ["Te", "4a", 0, 0, 0.584]], "relaxed_in": "r²SCAN+rVV10", "starting_structure": "a calculated one from the Alexandria database"}, "ground_state": {"method": "r²SCAN+rVV10", "program": "dft", "energy_above_hull_meV_per_atom": 60, "magnetic_order": "none"}, "notes_on_the_results": {"notes": ["Every transition is moved up by 0.48 eV, which makes the least direct gap 1.08 eV, as in HSE06. That is also its band gap, to within 0.02 eV.", "The transition across r²SCAN+rVV10's least direct gap, at Γ, is allowed: its Kane energy 2|p|²/m is 1.26 eV, as a mean over polarisations (0.00 across c and 3.8 along c).", "Some polarisation reaches 1 per μm at 1.09 eV, and at 1.50 eV all of them do, a spread of 0.41 eV. By axis, it is first reached at 1.50 eV across c and 1.09 eV along c.", "Up to 8 eV, the mean ε₂, smoothed by 0.1 eV, has peaks of 14 at 2.6 eV, 11 at 3.3 eV and 6.9 at 7.1 eV.", "Light of 589 nm lies above the direct gap, so the index there is the real part of a complex one, which we haven't tested and which can change fast with the wavelength. The mean index rises by 0.0568 from 656 to 486 nm, for an Abbe number of 52.5, which doesn't count, since the crystal absorbs at or near those wavelengths.", "Sunlight (AM1.5G) offers 44.7 mA/cm² above the band gap of 1.07 eV, of which a film 500 nm thick on a mirror, with no reflection at its front, absorbs 39.2. With only the radiative loss of a perfect absorber with that gap, a film's efficiency would be 28.1%.", "The remaining notes are on the crystal's structure and ground state.", "Another structure of this formula, one from Alexandria in space group P6_3/mmc, lies 11 meV per atom below the crystal."]}, "run_times": {"this_property": ["HSE06 single point with band energies (6 atoms, 147 k-points, bands at 8 k-points): 28 s on 16 vCPUs (AMD EPYC).", "HSE06 single point (6 atoms, 147 k-points): 16 s on 16 vCPUs (AMD EPYC).", "r²SCAN+rVV10 single point with independent-particle optics (6 atoms, 243 k-points, 96 bands, k·p interpolation between the k-points): 48 s on 4 vCPUs (AMD EPYC).", "r²SCAN+rVV10 single point with independent-particle optics (6 atoms, 243 k-points, 1 k-point for the optics, 31 empty bands): 28 s on 4 vCPUs (AMD EPYC).", "Together these used 17 vCPU-minutes."]}}